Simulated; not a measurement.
{"formula": "Y3Sc2", "space_group": "R-3m", "property": "altermagnetism and spin splitting", "method": {"name": "r²SCAN", "program": "dft", "known_error": "Its classing of a given order agreed with a second analysis for all 137 antiferromagnets in our tests, so it is as sure as the calculated order and structure."}, "notes": ["The remaining notes are on the crystal's structure and ground state.", "A non-collinear magnetic order, of which none was calculated, may be lower.", "r²SCAN can give a metal moments that are too large, or that the real one lacks, and can choose the wrong order."], "caution": "The crystal's structure or ground state is in some doubt; see the notes after the results.", "structure": {"cell": {"a": 3.502, "c": 42.703}, "sites": [["Y", "3a", 0, 0, 0], ["Y", "6c", 0, 0, 0.2021], ["Sc", "6c", 0, 0, 0.3991]], "relaxed_in": "r²SCAN", "starting_structure": "a calculated one from the Alexandria database"}, "values": {"is_altermagnet": false, "largest_spin_moment_within_a_sphere_μB": 0.73}, "ground_state": {"method": "r²SCAN", "program": "dft", "energy_above_hull_meV_per_atom": 88, "magnetic_order": "antiferromagnetic"}, "notes_on_the_results": {"notes": ["In the calculated order, spins are parallel out to 3.50 Å, and opposed in all of the Sc–Sc pairs at 5.97 Å and in none at 6.07 Å. The real crystal's pattern can be another.", "It isn't an altermagnet, since a translation takes one spin's atoms to the other's, which makes the two spins' bands the same at every k-point. None of the orders that were searched is one.", "The remaining notes are on the crystal's structure and ground state.", "Another structure of this formula, one from Alexandria in space group C2/c, lies 49 meV per atom below the crystal."]}}